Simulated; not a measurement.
{"material": "amorphous Si₆₂B₂₈Ca₁₀ oxynitride with 58% N", "nominal_atomic_percent": {"B": 11.84, "Ca": 4.23, "N": 33.47, "O": 24.24, "Si": 26.22}, "how_its_cells_were_made": "The learned potential PET-MAD-S 1.6 cooled 6 melts of about 102 atoms (starting temperature 3600 to 4400 K) at 99 to 120 K/ps, with its pressure corrected to DFT's, to 45% of their starting temperature, and then to 300 K in a few ps. VASP, in r²SCAN+rVV10 without spin, then relaxed each glass's atoms and volume at 0 K. Springs kept the hot anions from pairing. So fast a quench leaves more disorder than a real glass has, and the composition may really crystallise or unmix.", "cell": "Number 1 of 6. One cell's values scatter about the glass's.", "atoms_in_the_cell": {"B": 12, "Ca": 4, "N": 34, "O": 25, "Si": 27}, "structure": {"method": "A learned potential's quench, last relaxed in r²SCAN+rVV10 by our DFT code.", "cubic_cell_side_angstrom": 10.611, "positions_angstrom": {"B": [[9.81, 3.56, 2.95], [3.82, 7.95, 9.7], [6.41, 0.93, 2.35], [1.69, 8.3, 8.32], [0.71, 3.8, 9.68], [9.91, 4.71, 0.78], [3.17, 9.07, 5.62], [10.53, 1.57, 8.64], [0.74, 8.5, 6.24], [3.72, 1.81, 7.97], [3.46, 9.95, 8.12], [2.09, 6.99, 4.64]], "Ca": [[10.53, 7.67, 0.56], [6.32, 0.04, 5.49], [4.07, 1.21, 0.25], [6.98, 7.78, 8.96]], "N": [[5.63, 6.8, 4.51], [7.49, 3.63, 9.48], [9.12, 5.84, 0.74], [10.31, 0.99, 3.63], [2.84, 1.56, 3.41], [10.24, 8.59, 2.81], [8.13, 9.43, 7.1], [10.52, 2.23, 7.32], [0.62, 3.56, 3.42], [3.86, 0.57, 8.64], [4.02, 9.37, 4.37], [5.41, 2.05, 2.26], [4.96, 8.6, 10.23], [4.93, 4.05, 0.22], [2.93, 8.73, 8.85], [10.17, 7.57, 6.44], [8.63, 6.07, 8.28], [4.58, 3.04, 8.15], [8.63, 1.2, 0.39], [3.32, 6.62, 4.01], [3.58, 6.45, 9.86], [1.08, 6.97, 8.64], [9.62, 3.47, 1.52], [0.09, 2.47, 9.76], [7.97, 3.69, 6.79], [4.5, 4.12, 3.28], [6.21, 10.47, 1.3], [8.75, 3.34, 3.94], [1.54, 4.19, 8.59], [7.71, 6.95, 2.64], [2.01, 8.17, 5.48], [5.84, 5.26, 8.45], [7.98, 8.5, 4.51], [7.46, 0.76, 3.25]], "O": [[2.56, 1.98, 7.25], [3.7, 10.12, 1.74], [4.87, 4.59, 5.78], [6.42, 6.34, 0.21], [10.15, 4.63, 5.74], [8.4, 9.0, 1.25], [8.11, 1.41, 8.21], [1.09, 9.17, 7.45], [3.31, 5.61, 7.41], [6.89, 4.51, 1.99], [6.11, 1.73, 9.95], [10.2, 0.24, 8.85], [7.9, 5.75, 5.13], [0.91, 1.55, 1.46], [9.57, 8.35, 9.09], [7.69, 9.9, 9.62], [1.06, 6.11, 4.47], [1.88, 3.87, 5.81], [8.42, 1.31, 5.65], [1.67, 9.91, 3.35], [5.05, 8.04, 2.25], [5.04, 1.74, 4.99], [0.52, 4.74, 0.05], [10.42, 9.61, 5.34], [3.67, 9.71, 6.71]], "Si": [[7.27, 6.93, 4.26], [3.15, 10.44, 3.27], [7.57, 5.86, 1.36], [0.84, 4.56, 4.79], [7.76, 10.32, 0.6], [5.74, 3.3, 9.44], [9.97, 7.03, 8.04], [4.5, 7.83, 3.75], [2.32, 5.77, 8.71], [10.12, 2.06, 0.72], [8.68, 1.59, 4.03], [0.12, 9.89, 3.7], [8.96, 9.82, 8.52], [4.54, 5.42, 4.41], [5.04, 9.22, 1.14], [7.74, 1.97, 9.72], [5.09, 5.64, 10.12], [9.03, 8.73, 5.88], [8.61, 4.36, 5.34], [1.13, 1.92, 3.08], [1.43, 3.12, 7.19], [4.6, 4.6, 7.36], [7.68, 4.74, 8.19], [8.61, 8.38, 2.81], [5.48, 3.74, 1.88], [8.82, 2.21, 6.96], [4.4, 2.39, 3.71]]}}, "density": {"method": "The volume that VASP's r²SCAN+rVV10 gave after the learned potential's quench.", "known_error": "It was 4% from the measured density (root mean square) in 45 oxide glasses and dense films.", "g_per_cm3": 2.68}, "thermal_conductivity": {"method": "Calculated by the harmonic theory of Allen and Feldman, in r²SCAN+rVV10 without spin, by our plane-wave PAW DFT code. That relaxed the cell's atoms again at its volume, to 0.003 eV/Å, and found its force constants by perturbation theory, at 500 eV and Γ. They were interpolated to 4×4×4 wavevectors, with the long-ranged forces of the Born charges. A mode's diffusivity sums its couplings to the others by the heat flux, and we gave that sum's delta function a Gaussian's standard deviation of 1.8 meV, which is four spacings of the lower half of the modes. The modes have Bose–Einstein statistics, and the structure is frozen at every temperature. Anharmonicity, the long free paths of sound waves, any electrons' heat and a film's interfaces are left out.", "known_error": "It usually reads low, and it failed its check on films. For about 55 bulk oxide glasses at room temperature, it gave a median 0.8 of the measured value, and 0.65 to 1.1 for eight in ten. About a quarter of those were measured as diffusivities, which we multiplied by our own heat capacities. For 19 oxide and nitride films the median was 0.8 too, but that range was 0.5 to 1.6, and it predicted the changes between one laboratory's films no better than assuming none. In–Zn and In–Ga–Zn oxides read 0.45 to 0.75, and no oxide of Hf or Zr could be checked. Other temperatures are nearly unchecked, and the cold values can be much lower still, as Si₃N₄'s was at 100 K.", "at_300_k_w_per_m_k": 1.04, "along_x_y_and_z_at_300_k_w_per_m_k": [0.975, 1.07, 1.06], "by_temperature_w_per_m_k": {"100 K": 0.409, "150 K": 0.631, "200 K": 0.803, "250 K": 0.934, "300 K": 1.04, "400 K": 1.18, "500 K": 1.27, "600 K": 1.33}}, "dielectric_response": {"method": "Perturbation theory in r²SCAN+rVV10 by our DFT code, on a shifted 2×2×2 mesh, with the ions' part from the harmonic modes at Γ. One soft mode can dominate that part in a cell.", "known_error": "These weren't themselves checked against measurements. In 356 oxide cells both constants were a median 2% above those of a method in VASP, whose static constant erred by about 25% against measured oxides. That one was 1.6 to 1.8 times too high for five of nine films with much La or Zr, and only 0.4 to 0.6 of the four highest measured constants, those of Nb₂O₅, SrTa₂O₆, LaLuO₃ and a bismuth borate.", "electronic_dielectric_constant": 3.28, "static_dielectric_constant": 7.26, "mean_born_charges_e": {"B": 2.14, "Ca": 2.46, "N": -2.2, "O": -1.9, "Si": 3.21}}, "run_times": ["r²SCAN+rVV10 relaxation, perturbation theory with a field and Allen–Feldman sums in our DFT code (102 atoms): 452 s on 16 vCPUs (AMD EPYC)."]}